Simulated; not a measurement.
{"formula": "GaCr5Se8", "space_group": "F-43m", "property": "band gap", "method": {"name": "HSE06, without phonons or spin–orbit coupling", "program": "dft", "known_error": "In our tests HSE06 left no gap in two magnets that are measured to have one of about 1 eV or more."}, "notes": ["The calculation keeps the crystal's symmetry, so it could miss a gap that needs orbitals or charges to order, or atoms to pair.", "The remaining notes are on the crystal's structure and ground state.", "Without a U, r²SCAN can turn an insulating sulfide or selenide with moments into a metal, as r²SCAN did GaV₄S₈ in our tests, though most such metals had no gap in HSE06 either.", "r²SCAN can give a metal moments that are too large, or that the real one lacks, and can choose the wrong order.", "r²SCAN's large moments on Cr made several metals' volumes over 5% too large in our tests."], "values": {"band_gap_eV": 0.0}, "structure": {"cell": {"a": 10.612}, "sites": [["Ga", "4a", 0, 0, 0], ["Cr", "4c", 0.25, 0.25, 0.25], ["Cr", "16e", 0.6218, 0.6218, 0.6218], ["Se", "16e", 0.385, 0.385, 0.385], ["Se", "16e", 0.8664, 0.8664, 0.8664]], "relaxed_in": "r²SCAN", "starting_structure": "a calculated one from the Alexandria database"}, "ground_state": {"method": "r²SCAN", "program": "dft", "energy_above_hull_meV_per_atom": 6, "band_gap_eV": 0.0, "magnetic_order": "ferromagnetic"}, "notes_on_the_results": {"notes": ["The bands touch, cross or nearly do, so any gap is under 0.05 eV.", "The band edges aren't followed once the gap has closed, so how far the bands overlap or have crossed is unknown.", "It isn't counted as a half-metal in HSE06: the majority spin has a gap of 0.72 eV, but the Fermi level lies at or beyond its lower edge."]}, "run_times": {"this_property": ["HSE06 single point with band energies (14 atoms, 4×4×4 k-mesh, bands at 3 k-points, spin-polarised): 4.5 min on 16 vCPUs (AMD EPYC).", "HSE06 single point with band energies (14 atoms, 4×4×4 k-mesh, bands at 3 k-points, spin-polarised): 3.3 min on 32 vCPUs (AMD EPYC).", "PBEsol+U single point, 6 runs (14 atoms, 2×2×2 k-mesh, spin-polarised): 7 to 12 s each on 4 vCPUs (AMD EPYC), summing to 61 s.", "PBEsol+U search for the lowest filling of the orbitals (14 atoms, 2×2×2 k-mesh, spin-polarised, light settings): 83 s on 4 vCPUs (AMD EPYC).", "Together these used 3.1 vCPU-hours."]}}